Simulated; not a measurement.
{"what": "the O 1s and Si 2p XPS lines at a defect", "defect": "interstitial H", "place": "1.0 Å into the amorphous Al₂O₃ from interface 2, the lower (001) face of Si under Al₂O₃", "stack": "Al₂O₃ on Si(001)", "series": ["XPS lines: interstitial H in a stack of Al₂O₃ on Si(001), by its depth at interface 2, the lower (001) face of Si under Al₂O₃"], "model": "The clean cell has 255 atoms and is 10.9 × 10.9 Å in the plane. It repeats 17 Å of Si and 15 Å of amorphous Al₂O₃, with no vacuum. The cell is a periodic stack of 17 Å of Si(001), at its own r²SCAN lattice in the plane, and 15 Å of amorphous Al₂O₃, of about 3.2 g/cm³. The channel's two faces have 24 Si–O and 4 Si–H bonds, and 2 Si–Si between their own atoms. The film has just enough oxygen to close every shell. The learned potentials NEP89 and PET-MAD melted the film and cooled it over about 110 ps, with restraints that kept the faces' chosen bonds, the layers and a small dipole, and kept it from crystallising. It was chosen from several such quenches for a clean gap and a weak field in the channel, in r²SCAN. r²SCAN made and undid 12 defects in it, to let it settle, and relaxed its atoms and its period. A real interface has many local structures, and this is only one model. The disorder of so small a cell leaves a built-in field of about 0.7 V/nm in the film, in HSE06, which shifts its levels with depth.", "method": "XPS binding energies by ΔSCF in VASP 6.6.1, with plane waves to 420 eV and PAW potentials, in the screened hybrid HSE06, the meta-GGA r²SCAN and the GGA PBEsol, each self-consistent. A binding energy is the total energy with one core electron taken from one atom, less the ground state's, with the atoms held. The valence electrons relax about the hole. The hole is spherical and has no spin, and the other core electrons are frozen, so there are no multiplets, spin–orbit splittings, satellites or widths. The structures were relaxed beforehand in our DFT code's HSE06. The runs have the one k-point (¼, ¼, ¼). The electron leaves the cell, and the hole's periodic images are removed by this study's own solution of Komsa and Pasquarello's model, with the layers' calculated optical permittivities. That leaves a lone hole at its nearest interface, with the thick layer on each side going on for ever, and with any layer of under 8.5 Å between them as it is. No layer has free carriers. The defect has the lowest form that a search found near its site, from starts that were built by rule or proposed by learned potentials. It's named as it was built, and its bonds show what it became. Only a few of the added and near atoms have a hole. Most near ones were picked for a bond to an added atom or for the largest change of their potential in our DFT code, so they aren't typical. Each charge has the spin that a search for lower electronic states found in our DFT code, and keeps it with the hole. Of the charges that stayed at the defect, those given are up to three that HSE06 has lowest as the Fermi level crosses the gap of Si, with the one at its top, and the neutral one of a bare O vacancy. None under −4 was tried, and those over +4 only for some impurities and added protons. The defect's own images are removed by that model too, with static permittivities, and its cell is lined up with the clean stack at the far atoms. The PAW files are Al_GW, H, O and Si_GW. VASP's warning from BRMIX comes once, as a charged cell's run starts from neutral atoms' densities, and is harmless there. Where mixing didn't settle, a run went on by direct minimisation, and any error from FEXCP is that first try's.", "known_errors": "Against measurements, this study's HSE06 values (r²SCAN's at metals) were off on average by 0.32 eV (28.4%) in 55 shifts of atoms at interfaces or defects (with the right sign in 50 of the 51 of 0.3 eV or more), 0.33 eV (12.1%) in 16 shifts between layers (with the right sign in 16 of the 16 of 0.3 eV or more) and 0.42 eV (42% of a typical shift of 1 eV) in 38 lines counted from another element's or from a metal's Fermi level. Our marks are 25% with nine right signs in ten for each of the first two groups, and 0.5 eV for the third. By those, the first misses. Without GeO₂'s values, whose miss led us to change Ge's PAW file, the first group was 0.29 eV (26.6%) off, and the first misses. 49 more measured values have no calculated one. A measured peak's assignment to a bonding is itself often inferred, and some were measured on another shell, as Ga's and Ge's 3d. Of the shifts in the first two groups, O's 12 were 0.50 eV (32.1%) off; Si's 36 were 0.20 eV (10.8%) off. As a test of the frozen core, HSE06's shifts between gas molecules were set against all-electron ΔSCF in PySCF: O 1s was, on average over 15 shifts, 0.02 eV (1%) off; Si 2p was, on average over 5 shifts, 0.26 eV (12%) too large. In r²SCAN, a cell of twice the area moved six shifts in three clean stacks by up to 0.04 eV (4% of a shift of 1 eV), and a 4 × 4 mesh of k-points by up to 0.01. A shift between two layers includes this model's interface dipole. Its error can only be judged from the band offsets, which have the functional's own error too. In our DFT code's HSE06 its barrier for holes from Si into amorphous Al₂O₃, as a mean over its interfaces, is 0.44 eV (14%) under the median of 4 laboratories' measurements, which span 0.8 eV. Over this study's defects the size checks average 0.02, 0.03 and 0.07 eV at charges 0, ±1 and ±2 (about 9, 3 and 6% of the initial-state changes), though far-reaching forms have none. At ±3 and ±4, where few have one, the correction for the defect's images averages 0.4 eV (25%). No higher charge has one, so those are the least sure. ", "conventions": "A shift is positive where the binding energy is higher, and counts from a layer's mean line in the clean stack: O 1s from that of the amorphous Al₂O₃ and Si 2p from that of the Si. A mean line is that of the layer's regular inner atoms, with their mean initial state and the mean screening of up to three of them. A shift's initial-state part is that of the core's Kohn–Sham level in the ground state, and its final-state part is the rest, which comes from how the hole is screened. Each binding energy is calculated as a difference from the same line in a gas, and put on an absolute scale by the measured O 1s at 539.9 eV in H₂O (as given in Huang, J. Chem. Theory Comput., 20, 7990, 2024) and Si 2p at 107.3 eV in SiH₄ (as given in Ozaki, arXiv:1607.05544, 2016). A shift uses no measured value. The valence edge of Si is its bulk's, at the layer's middle in the clean stack, in each functional's own bands, and a crystal's includes spin–orbit coupling. Its distance from this cell's last filled level is our DFT code's, with r²SCAN's for PBEsol. A measurement from the Fermi level is higher by that level's height over the edge. An IAO charge is an atom's charge in our DFT code's intrinsic atomic orbitals, in HSE06, without the hole. Atoms keep their numbers in the clean stack. A depth counts from the plane that divides two layers, which an interface's own atoms can lie on either side of. Interface 1 is the upper (001) face of Si under Al₂O₃. Interface 2 is the lower (001) face of Si under Al₂O₃. Added atoms follow the last. A change is an atom's binding energy with the defect, less its own in the clean stack. Places in Å count from the defect's centre, with z across the layers. A size check is what a cell of twice the area, relaxed again, would add to a line's initial-state part, going by the potential at that atom in our DFT code's HSE06. The values don't include it.", "mean_lines_of_the_clean_stack": [{"line": "Si 2p", "layer": "Si", "inner_atoms": 72, "of_which_a_hole_counts_in_the_mean": 1, "shift_eV": "the zero", "Si 2p binding energy from the valence edge of Si, eV": {"HSE06": 99.17, "r²SCAN": 99.29, "PBEsol": 99.62}, "standard_deviation_of_their_initial_state_shifts_in_PBEsol_eV": 0.08, "slope_of_the_layer's_initial_state_shifts_along_z_in_PBEsol_eV_per_nm": 0.03, "part of the line that is screening by the other layers, in the continuum model, eV": 0.02}, {"line": "O 1s", "layer": "amorphous Al₂O₃", "inner_atoms": 62, "of_which_a_hole_counts_in_the_mean": 3, "shift_eV": "the zero", "O 1s binding energy from the valence edge of Si, eV": {"HSE06": 531.23, "r²SCAN": 531.54, "PBEsol": 531.76}, "standard_deviation_of_their_initial_state_shifts_in_PBEsol_eV": 0.49, "slope_of_the_layer's_initial_state_shifts_along_z_in_PBEsol_eV_per_nm": 0.68, "part of the line that is screening by the other layers, in the continuum model, eV": -0.12}], "the_same_atoms_in_the_clean_stack": [{"atom": "O203", "place": "2.2 Å into the amorphous Al₂O₃ from interface 2", "bonds_angstrom": {"Al163": 1.667, "Al150": 1.679}, "bond_angles_degrees": [137], "iao_charge": -0.96, "O 1s shift, eV": {"HSE06": -1.46, "r²SCAN": -1.46, "PBEsol": -1.42}, "parts_of_PBEsol's_shift_eV": {"initial_state": -1.34, "final_state": -0.08}}, {"atom": "Si1", "place": "0.6 Å into the Si from interface 2", "bonds_angstrom": {"O119": 1.685, "O117": 1.708, "Si9": 2.345, "Si16": 2.364}, "iao_charge": 0.96, "Si 2p shift, eV": {"HSE06": 2.22, "r²SCAN": 2.21, "PBEsol": 1.97}, "parts_of_PBEsol's_shift_eV": {"initial_state": 1.46, "final_state": 0.51}}, {"atom": "O117", "place": "0.1 Å into the amorphous Al₂O₃ from interface 2", "bonds_angstrom": {"Si1": 1.708, "Si6": 1.736, "Al182": 2.039}, "bond_angles_degrees": [95, 132, 133], "iao_charge": -0.84, "O 1s shift, eV": {"HSE06": 0.83, "r²SCAN": 0.8, "PBEsol": 0.72}, "parts_of_PBEsol's_shift_eV": {"initial_state": 1.6, "final_state": -0.88}}], "with_the_defect": [{"charge": "+1", "net_spin_moment_mu_B": 0, "Fermi levels at which our DFT code's HSE06 has it lowest of the charges that stayed at the defect, in eV over the valence edge of Si where that layer comes nearest, in a gap of 1.13 eV": [0.0], "place": "1.5 Å into the amorphous Al₂O₃ from interface 2", "new_bonds_angstrom": {"O203–H256": 0.99}, "atoms_with_a_hole": [{"atom": "O203", "which": "bonded to the added H", "place": "2.1 Å into the amorphous Al₂O₃ from interface 2", "bonds_angstrom": {"H256": 0.991, "Al163": 1.78, "Al150": 1.792}, "bond_angles_degrees": [109, 124, 127], "iao_charge": -0.81, "O 1s shift, eV": {"HSE06": 2.48, "r²SCAN": 2.42, "PBEsol": 2.23}, "parts_of_PBEsol's_shift_eV": {"initial_state": 1.87, "final_state": 0.36}, "change_eV": {"HSE06": 3.95, "r²SCAN": 3.88, "PBEsol": 3.65}, "parts_of_PBEsol's_change_eV": {"initial_state": 3.2, "final_state": 0.45}, "size_check_eV": 0.01}, {"atom": "Si1", "which": "4.4 Å from the defect's centre", "place": "0.6 Å into the Si from interface 2", "bonds_angstrom": {"O119": 1.702, "O117": 1.715, "Si9": 2.342, "Si16": 2.356}, "iao_charge": 0.94, "Si 2p shift, eV": {"HSE06": 2.53, "r²SCAN": 2.48, "PBEsol": 2.17}, "parts_of_PBEsol's_shift_eV": {"initial_state": 1.74, "final_state": 0.43}, "change_eV": {"HSE06": 0.31, "r²SCAN": 0.27, "PBEsol": 0.2}, "parts_of_PBEsol's_change_eV": {"initial_state": 0.28, "final_state": -0.08}, "size_check_eV": 0.02}, {"atom": "O117", "which": "5.5 Å from the defect's centre", "place": "0.1 Å into the amorphous Al₂O₃ from interface 2", "bonds_angstrom": {"Si1": 1.715, "Si6": 1.747, "Al182": 1.989}, "bond_angles_degrees": [96, 131, 133], "iao_charge": -0.83, "O 1s shift, eV": {"HSE06": 1.17, "r²SCAN": 1.12, "PBEsol": 0.98}, "parts_of_PBEsol's_shift_eV": {"initial_state": 1.87, "final_state": -0.89}, "change_eV": {"HSE06": 0.34, "r²SCAN": 0.32, "PBEsol": 0.27}, "parts_of_PBEsol's_change_eV": {"initial_state": 0.27, "final_state": 0.0}, "size_check_eV": 0.01}], "near_atoms_angstrom": {"H256": [0.0, 0.0, 0.0], "O203": [0.16, 0.76, -0.61], "O121": [-0.68, -1.55, 0.55], "Al150": [-0.56, 0.4, -2.21], "Al163": [1.07, 2.22, -0.15], "O184": [-1.72, -0.84, -2.01], "Al255": [-1.32, -2.31, -0.93], "Si3": [0.03, -2.12, 1.9], "O122": [2.24, 1.71], "O247": [0.25, -2.5, -1.88], "H126": [-2.97, 0.96, 0.65], "O211": [0.57, -0.21, -3.38], "O223": [-1.2, 2.01, -2.56], "Si11": [1.15, -0.49, 3.24], "Si4": [2.8, 0.77, 2.11], "O119": [0.08, 3.56, 0.49], "O116": [1.2, -3.2, 1.42], "Si1": [-0.45, 3.9, 2.07], "O117": [-1.38, 5.14, 1.33]}, "PBEsol's initial-state changes of the near atoms' lines, with no hole, eV": {"O203 1s": 3.2, "O121 1s": 1.01, "Al150 2p": 1.24, "Al163 2p": 1.41, "O184 1s": 0.55, "Al255 2p": 0.66, "Si3 2p": 0.49, "O122 1s": 0.52, "O247 1s": 0.41, "O211 1s": 0.62, "O223 1s": 0.78, "Si11 2p": 0.23, "Si4 2p": 0.31, "O119 1s": 0.48, "O116 1s": 0.31}}, {"charge": "−1", "net_spin_moment_mu_B": 0, "place": "0.9 Å into the Si from interface 2", "new_bonds_angstrom": {"Si1–H256": 1.54, "Al151–O203": 1.95}, "broken_bonds_angstrom": {"Si1–O117": 2.2}, "atoms_with_a_hole": [{"atom": "O203", "which": "3.8 Å from the defect's centre", "place": "2.8 Å into the amorphous Al₂O₃ from interface 2", "bonds_angstrom": {"Al163": 1.702, "Al150": 1.711, "Al151": 1.949}, "bond_angles_degrees": [91, 93, 173], "iao_charge": -0.95, "O 1s shift, eV": {"HSE06": -0.45, "r²SCAN": -0.45, "PBEsol": -0.4}, "parts_of_PBEsol's_shift_eV": {"initial_state": -0.54, "final_state": 0.14}, "change_eV": {"HSE06": 1.02, "r²SCAN": 1.0, "PBEsol": 1.02}, "parts_of_PBEsol's_change_eV": {"initial_state": 0.8, "final_state": 0.22}, "size_check_eV": -0.05}, {"atom": "Si1", "which": "bonded to the added H", "place": "0.7 Å into the Si from interface 2", "bonds_angstrom": {"H256": 1.536, "O119": 1.697, "Si9": 2.31, "Si16": 2.349}, "iao_charge": 0.7, "Si 2p shift, eV": {"HSE06": 0.88, "r²SCAN": 0.89, "PBEsol": 0.76}, "parts_of_PBEsol's_shift_eV": {"initial_state": 0.35, "final_state": 0.41}, "change_eV": {"HSE06": -1.34, "r²SCAN": -1.32, "PBEsol": -1.21}, "parts_of_PBEsol's_change_eV": {"initial_state": -1.11, "final_state": -0.1}, "size_check_eV": -0.07}, {"atom": "O117", "which": "3.7 Å from the defect's centre", "place": "0.2 Å into the amorphous Al₂O₃ from interface 2", "bonds_angstrom": {"Si6": 1.667, "Al182": 1.848}, "bond_angles_degrees": [134], "iao_charge": -0.89, "O 1s shift, eV": {"HSE06": -0.85, "r²SCAN": -0.85, "PBEsol": -0.8}, "parts_of_PBEsol's_shift_eV": {"initial_state": 0.19, "final_state": -0.99}, "change_eV": {"HSE06": -1.68, "r²SCAN": -1.64, "PBEsol": -1.52}, "parts_of_PBEsol's_change_eV": {"initial_state": -1.41, "final_state": -0.11}, "size_check_eV": 0.0}], "near_atoms_angstrom": {"H256": [0.0, 0.0, 0.0], "Si1": [-0.97, 1.16, -0.25], "O119": [-0.57, 1.26, -1.9], "O122": [1.48, -0.96, -1.76], "Si4": [1.84, -1.66, -0.36], "Al163": [0.41, -0.05, -2.66], "Si16": [-2.59, -0.1, 0.89], "Si9": [0.23, 2.66, 1.04], "Si19": [-1.18, -1.51, 2.15], "Si11": [0.19, -2.87, 0.81], "Si18": [1.68, 1.23, 2.22], "Si12": [3.07, -0.14, 0.89], "Si27": [0.24, -0.16, 3.51], "O117": [-2.23, 2.74, -1.14], "O203": [-0.66, -0.9, -3.68], "Al182": [-1.21, 2.87, -2.67], "O118": [2.88, -2.85, -0.78]}, "PBEsol's initial-state changes of the near atoms' lines, with no hole, eV": {"Si1 2p": -1.11, "O119 1s": -0.65, "O122 1s": -0.25, "Si4 2p": -0.19, "Al163 2p": -0.04, "Si16 2p": -0.42, "Si9 2p": -0.44, "Si19 2p": -0.29, "Si11 2p": -0.2, "Si18 2p": -0.26, "Si12 2p": -0.06, "Si27 2p": -0.18, "O117 1s": -1.41, "O203 1s": 0.8, "Al182 2p": -0.75, "O118 1s": -0.31}}], "agreement_of_the_functionals_on_the_changes": {"margin": 0.1, "all methods": {"on_each_atom's_sign": {"agree": 6, "disagree": 0}, "on_each_pair's_order": {"agree": 14, "disagree": 0, "too_close_to_tell": 1}}, "r²SCAN against HSE06": {"on_each_atom's_sign": {"agree": 6, "disagree": 0}, "on_each_pair's_order": {"agree": 14, "disagree": 0, "too_close_to_tell": 1}, "mean_difference": -0.015, "mean_absolute_difference_as_percent_of_the_mean_size": 2.4, "mean_absolute_difference_in_changes_between_atoms_as_percent_of_their_mean_size": 2.1}, "PBEsol against HSE06": {"on_each_atom's_sign": {"agree": 6, "disagree": 0}, "on_each_pair's_order": {"agree": 14, "disagree": 0, "too_close_to_tell": 1}, "mean_difference": -0.0317, "mean_absolute_difference_as_percent_of_the_mean_size": 8.9, "mean_absolute_difference_in_changes_between_atoms_as_percent_of_their_mean_size": 8.8}}, "median minutes for one hole on 32 CPUs, with each functional starting from the last one's orbitals": {"PBEsol": 3.4, "r²SCAN": 4.2, "HSE06": 19.2}, "run_times": ["single points of the ground state in VASP, in PBEsol, then r²SCAN, then HSE06, 3 runs (255 to 256 atoms): 1,375 to 2,027 s each on 32 vCPUs (AMD EPYC, Intel Xeon).", "single points with a core hole in VASP, in PBEsol, then r²SCAN, then HSE06, 13 runs (255 to 256 atoms): 897 to 2,033 s each on 32 vCPUs (AMD EPYC, Intel Xeon)."]}